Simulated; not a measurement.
{"formula": "CsNaFe9(PO4)6F2", "space_group": "P-1", "property": "electric field gradients and quadrupole couplings", "method": {"name": "r²SCAN+U (U = 2.5 eV on Fe)", "program": "dft", "known_error": "In our tests on 74 crystals, none a known magnet or with a U, 83 quadrupole couplings lay typically 10% from the measured ones, but small ones can be far off, and in four salts with nearly degenerate d orbitals Fe's Mössbauer splittings were mostly 1.6 to 3 times too large."}, "notes": ["The gradients are for atoms at rest. Vzz is the tensor's principal value of largest size. A coupling is the size of eQVzz/h, for the isotope's tabulated quadrupole moment Q (Stone, IAEA, INDC(NDS)-0833, 2021). A site's number counts its element's sites in the structure's order.", "The gradients are those of the magnetic state, whose order, uneven filling of the orbitals or slight distortion can give a site a gradient or an asymmetry that the structure's symmetry forbids. Where it makes a site's atoms differ, the largest is given. An NQR line leaves out the hyperfine field of that order, which would split it.", "The remaining notes are on the crystal's structure and ground state.", "In our tests on oxides, the gap in r²SCAN with a U missed measured ones by 0.5 eV on average, and was about as often too wide as too narrow.", "r²SCAN+U can choose the wrong magnetic order, or give one to a crystal that really has none.", "With a U, an order of the d orbitals can distort a crystal far more than it really does."], "caution": "Some of these results are doubtful; see the notes after them.", "values": {"sites": {"Cs": {"Vzz_1e21_V_per_m2": -7.14, "asymmetry": 0.54, "isotope": "133Cs", "quadrupole_coupling_size_MHz": 0.592, "highest_NQR_line_MHz": 0.123}, "Na": {"Vzz_1e21_V_per_m2": 0.9, "asymmetry": 0.78, "Vzz_axis": "at 89° to its shortest bond (to O)", "isotope": "23Na", "quadrupole_coupling_size_MHz": 2.25, "highest_NQR_line_MHz": 1.23}, "Fe1": {"Vzz_1e21_V_per_m2": 18.9, "asymmetry": 0.29}, "Fe2": {"Vzz_1e21_V_per_m2": 14.8, "asymmetry": 0.27}, "Fe3": {"Vzz_1e21_V_per_m2": 18.1, "asymmetry": 0.27}, "Fe4": {"Vzz_1e21_V_per_m2": 19.1, "asymmetry": 0.36}, "Fe5": {"Vzz_1e21_V_per_m2": 14.2, "asymmetry": 0.21}, "P1": {"Vzz_1e21_V_per_m2": 2.37, "asymmetry": 0.98}, "P2": {"Vzz_1e21_V_per_m2": 0.95, "asymmetry": 0.54}, "P3": {"Vzz_1e21_V_per_m2": -2.01, "asymmetry": 0.91}, "O1": {"Vzz_1e21_V_per_m2": 8.92, "asymmetry": 0.56, "isotope": "17O", "quadrupole_coupling_size_MHz": 5.52, "highest_NQR_line_MHz": 1.57}, "O2": {"Vzz_1e21_V_per_m2": 8.94, "asymmetry": 0.26, "isotope": "17O", "quadrupole_coupling_size_MHz": 5.53, "highest_NQR_line_MHz": 1.64}, "O3": {"Vzz_1e21_V_per_m2": 8.56, "asymmetry": 0.79, "isotope": "17O", "quadrupole_coupling_size_MHz": 5.3, "highest_NQR_line_MHz": 1.45}, "O4": {"Vzz_1e21_V_per_m2": 8.97, "asymmetry": 0.47, "isotope": "17O", "quadrupole_coupling_size_MHz": 5.55, "highest_NQR_line_MHz": 1.6}, "O5": {"Vzz_1e21_V_per_m2": 8.66, "asymmetry": 0.36, "isotope": "17O", "quadrupole_coupling_size_MHz": 5.36, "highest_NQR_line_MHz": 1.57}, "O6": {"Vzz_1e21_V_per_m2": 9.1, "asymmetry": 0.47, "isotope": "17O", "quadrupole_coupling_size_MHz": 5.63, "highest_NQR_line_MHz": 1.63}, "O7": {"Vzz_1e21_V_per_m2": 8.68, "asymmetry": 0.6, "isotope": "17O", "quadrupole_coupling_size_MHz": 5.37, "highest_NQR_line_MHz": 1.52}, "O8": {"Vzz_1e21_V_per_m2": 8.96, "asymmetry": 0.26, "isotope": "17O", "quadrupole_coupling_size_MHz": 5.54, "highest_NQR_line_MHz": 1.64}, "O9": {"Vzz_1e21_V_per_m2": 8.77, "asymmetry": 0.55, "isotope": "17O", "quadrupole_coupling_size_MHz": 5.43, "highest_NQR_line_MHz": 1.55}, "O10": {"Vzz_1e21_V_per_m2": 8.82, "asymmetry": 0.68, "isotope": "17O", "quadrupole_coupling_size_MHz": 5.46, "highest_NQR_line_MHz": 1.52}, "O11": {"Vzz_1e21_V_per_m2": 9.16, "asymmetry": 0.31, "isotope": "17O", "quadrupole_coupling_size_MHz": 5.67, "highest_NQR_line_MHz": 1.67}, "O12": {"Vzz_1e21_V_per_m2": 8.94, "asymmetry": 0.3, "isotope": "17O", "quadrupole_coupling_size_MHz": 5.53, "highest_NQR_line_MHz": 1.63}, "F": {"Vzz_1e21_V_per_m2": -5.31, "asymmetry": 0.64}}}, "structure": {"cell": {"a": 8.051, "b": 8.2, "c": 8.75, "alpha": 72.4, "beta": 72.51, "gamma": 81.3}, "sites": [["Cs", "1a", 0, 0, 0], ["Na", "1h", 0.5, 0.5, 0.5], ["Fe", "1b", 0, 0, 0.5], ["Fe", "2i", 0.0988, 0.4812, 0.8144], ["Fe", "2i", 0.2321, 0.2348, 0.519], ["Fe", "2i", 0.3492, 0.6445, 0.0007], ["Fe", "2i", 0.4812, 0.0956, 0.8156], ["P", "2i", 0.1766, 0.6561, 0.3319], ["P", "2i", 0.249, 0.2473, 0.1297], ["P", "2i", 0.344, 0.8214, 0.6709], ["O", "2i", 0.0444, 0.7943, 0.3885], ["O", "2i", 0.0936, 0.3377, 0.0597], ["O", "2i", 0.1171, 0.612, 0.1948], ["O", "2i", 0.1825, 0.1823, 0.319], ["O", "2i", 0.1967, 0.5029, 0.4777], ["O", "2i", 0.2006, 0.9414, 0.6086], ["O", "2i", 0.2838, 0.6385, 0.7737], ["O", "2i", 0.3354, 0.0935, 0.06], ["O", "2i", 0.3599, 0.7212, 0.2328], ["O", "2i", 0.3841, 0.8888, 0.8035], ["O", "2i", 0.3872, 0.3795, 0.0805], ["O", "2i", 0.4974, 0.1987, 0.4727], ["F", "2i", 0.2694, 0.2719, 0.7397]], "relaxed_in": "r²SCAN+U (U = 2.5 eV on Fe)", "starting_structure": "a calculated one from the Open Quantum Materials Database"}, "ground_state": {"method": "r²SCAN+U", "program": "dft", "energy_above_hull_meV_per_atom": 2, "magnetic_order": "antiferromagnetic"}, "notes_on_the_results": {"notes": ["Where the asymmetry is near 1, Vzz's sign and axis say little.", "The remaining notes are on the crystal's structure and ground state.", "The crystal's relaxation began in space group C2/m with 43 atoms in the primitive cell, and didn't keep that symmetry.", "The electrons with a U may settle in several states, and this is the lowest that a search found in this cell."]}, "run_times": {"this_property": ["r²SCAN+U single point with electric field gradients (86 atoms, 48 k-points, spin-polarised): 30 min on 16 vCPUs (AMD EPYC)."]}}